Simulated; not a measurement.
{"formula": "YNiIrSi2", "space_group": "I-4m2", "property": "orbital make-up of the electronic states", "method": {"name": "r²SCAN, with Löwdin's projections of the states", "program": "our DFT code", "known_error": "In our tests on 61 crystals, our DFT code and VASP agreed within 0.05 eV on a centre and 1 point on a share nine times in ten, but another choice of orbitals often changes a share by 10 to 60% of itself, and typically moves a centre by 0.1 eV, or by 0.3 for an early metal's d and 0.7 for a metal's p."}, "notes": ["Our DFT code projects the states on free atoms' orbitals, made orthogonal by Löwdin's method, and our own script averages over energy, so counts and shares are approximate.", "A shell's centre is the mean energy of the middle 80% of its filled states, over all its element's atoms, and its marks are the means around their 10% and 90% points. Its count includes its share of the bonds, so a formally empty shell has one too.", "Energies are from the Fermi level, and states are counted down to −12 eV, or −17 for Y 4d and Si 3p. A shell may have gaps between its marks, so its centre is a mean and needn't be a level. Weight in a distant band can pull a mark far out, and the centre too.", "Densities of states are of both spins, and are converged to about 5%, except beside narrow peaks and in dips. Those at the Fermi level are averaged over about 0.1 eV, so beside a steep edge they take in its tail.", "The rest of the states lies in shells that aren't named, such as most elements' outer s, or in no orbital, as between the atoms. Most metals' empty p shells aren't projected on, so their neighbours' counts and shares take in part of that weight.", "The d shell of Y is wide enough to take in part of the neighbours' states, so its weight in the filled states and at the Fermi level can be too high.", "These states are calculated without spin–orbit coupling, which would split Ir 5d."], "caution": "The crystal's structure or ground state is in some doubt; see the notes after the results.", "values": {"filled_shells": {"Y 4d": {"electrons_per_atom": 2.2, "centre_eV": -3.07, "lower_mark_eV": -8.4, "upper_mark_eV": -0.4}, "Ni 3d": {"electrons_per_atom": 8.8, "centre_eV": -2.62, "lower_mark_eV": -4.2, "upper_mark_eV": -1.4}, "Ir 5d": {"electrons_per_atom": 8.1, "centre_eV": -3.81, "lower_mark_eV": -6.1, "upper_mark_eV": -1.5}, "Si 3p": {"electrons_per_atom": 3.0, "centre_eV": -4.23, "lower_mark_eV": -7.1, "upper_mark_eV": -1.3}}, "states_at_the_fermi_level_per_eV_per_atom": 0.34, "mean_states_per_eV_per_atom_in_ranges_from_the_fermi_level": {"−1.5 to 0 eV": 0.45, "−0.3 to 0 eV": 0.4, "0 to 0.3 eV": 0.53, "0 to 1.5 eV": 0.42}, "shares_at_the_fermi_level_percent": {"Y 4d": 26, "Si 3p": 21, "Ir 5d": 21, "Ni 3d": 20, "the rest": 12}, "states_at_the_fermi_level_per_eV_per_atom_of_its_element": {"Y 4d": 0.45, "Ni 3d": 0.34, "Ir 5d": 0.35, "Si 3p": 0.18}}, "structure": {"cell": {"a": 3.975, "c": 9.921}, "sites": [["Y", "2a", 0, 0, 0], ["Ni", "2c", 0, 0.5, 0.25], ["Ir", "2d", 0, 0.5, 0.75], ["Si", "4e", 0, 0, 0.3782]], "relaxed_in": "r²SCAN", "starting_structure": "a calculated one from the Open Quantum Materials Database"}, "ground_state": {"method": "r²SCAN", "program": "our DFT code", "energy_above_hull_meV_per_atom": 35, "magnetic_order": "antiferromagnetic"}, "notes_on_the_results": {"notes": ["Within 1.5 eV of the Fermi level the density of states, per eV and atom and averaged over about 0.1 eV, is highest (0.75) at the lower end of that range. Within 1.5 eV of the Fermi level it is lowest (0.22) at the upper end of that range.", "The remaining notes are on the crystal's structure and ground state.", "DFT often gives a metal weak moments that the real one lacks, so this one's may not be real."]}, "run_times": {"this_property": ["Our DFT code, r²SCAN single point with density of states (10 atoms, 324 k-points, 2,023-point k-mesh for the density of states, spin-polarised): 55 s on 16 vCPUs (AMD EPYC)."]}}